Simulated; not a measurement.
{"fragment": "Mo(HCl)NCl4", "formula": "MoHNCl5", "face": "β-Mo₂N(001)", "about": "Part of a network of reactions for the thermal atomic layer deposition of Mo2N on itself. The slab was cut from the crystal at rev-vdW-DF2's lattice (a = 4.244, c = 7.987 Å), and is 10.3 Å thick, with its lowest 67% of atoms held and Mo and N outermost. In rev-vdW-DF2 it had the lowest surface energy of 12 endings with the film's own formula, of 8 low-index faces that aren't polar, each in its smallest cell. In rev-vdW-DF2's tests of this slab with Cl, CO and an adatom, a finer k-mesh than the energies' moved an energy of adsorption by up to 0.03 eV (1.3%), a wider cell (where the site was the same) by 0.01 eV (0.4%), and more held layers by 0.01 eV (0.6%), where the percentages are of those energies' mean size. In rev-vdW-DF2 3.5% of the bulk crystal's phonon modes are imaginary, down to 125i cm⁻¹, so it may distort, though this slab didn't. By that functional's static energies this ending would take up more N wherever the film is stable, so a lone fragment here binds to a face that would probably be partly covered. Vibrations are taken on a rigid slab, so by the reduced mass the stretch of a bond to one of its N, other than H's, can be a quarter or more too low. The film is taken to be this form of the crystal, though it may grow in another, or be amorphous.", "method": "Plane-wave PAW DFT. rev-vdW-DF2 made the structures and vibrations, from starts that learned potentials proposed, and r²SCAN+rVV10, optB88-vdW and RPBE are single points on those structures. optB88-vdW is close kin to rev-vdW-DF2, so their agreement shows little, and RPBE has no dispersion, so it binds large fragments too weakly. A star marks what is adsorbed. Each fragment is alone in its cell on a clean face, where a film that grows is crowded and rough. Energies are electronic, with no zero-point energy unless they say so. The slab is Mo72N36, with its lowest 72 atoms held, in a cell of 1.08 nm² by 27.5 Å, with a dipole correction. Its k-mesh is 2×2 shifted for structures and 3×3 shifted for energies, which are extrapolated from a Gaussian smearing of 0.2 eV. Each energy had a search for lower electronic states. rev-vdW-DF2's also tested for a magnet, and the other methods have spin only where it found one. Free molecules and solids were relaxed in rev-vdW-DF2 too, in cells and meshes of their own, and each method has one cutoff for them and the slab. Atoms count as bonded within 1.22 times the sum of their covalent radii plus 0.1 Å, and hollows of different stacking aren't told apart. Wavenumbers are with the slab held still, so by the reduced mass the stretch of a bond to one of its atoms is too low, by up to about half where that atom is much the lighter.", "search": "The learned potential PET-MAD relaxed 112 starts, which were made by docking it at random sites. It then tried 96 changes to the lowest. Another learned potential relaxed 144 more starts. DFT relaxed 2 of the proposed structures.", "known_errors": ["Against 9 binding energies of H, O and small molecules on Ru, Rh and Ir, derived from measurements, the mean absolute error was 0.33 eV (29% of the mean size) in rev-vdW-DF2, 0.49 (43%) in r²SCAN+rVV10, 0.33 (29%) in optB88-vdW and 0.29 (25%) in RPBE. In rev-vdW-DF2, all of them were too strong. RPBE's error is mostly that of NH₃ and two alkanes, which it binds too weakly or not at all. In rev-vdW-DF2, 7 differences between them of over 0.2 eV (0.61 on average) were 25% off, and 100% had the right sign. So rev-vdW-DF2 missed our pass mark (0.2 eV and 25%, with differences under 50% off and 85% right in sign). Trends between faces are barely tested. No measured case had a halogen, a precursor or a large ligand, or was on Mo or a compound.", "In all 26 whole reactions that were checked against tabulated enthalpies (of metal halides, carbonyls and RuO₄), all four methods put the way from the gaseous precursor to the film too far uphill, by a mean 1.6 to 1.9 eV a molecule (47% to 57% of the mean size). Their spread doesn't show this error, and how it's shared among the steps is unknown.", "A random 75 early fragments were searched again, about three times as hard and from another seed. In rev-vdW-DF2 that found a state over 0.1 eV lower (3% of a mean formation energy) in 6 of them, by at most 0.8 eV. The larger ones among them had had about 50 to 65 starts on PET-MAD, where later ones have 112."], "first_starts_that_became_something_else_on_PET-MAD": {"MoNCl3* + 2 Cl* + H*": 14, "Mo(HCl)NCl3* + Cl*": 13, "MoNCl4* + Cl* + H*": 12, "MoNCl2* + HCl* + 2 Cl*": 11, "others": 53}, "formation_energy_eV": {"reaction": "Mo(solid) + 5 HCl(g) + NH3(g) → Mo(HCl)NCl4* + 3.5 H2(g)", "rev-vdW-DF2": -6.09, "r²SCAN+rVV10": -6.62, "optB88-vdW": -6.49, "RPBE": -3.13, "range": "3.49 eV, 63% of their mean size (0.53 eV without RPBE)", "signs": "agree"}, "in_rev-vdW-DF2": {"bonded": "Mo to 4 Mo; Cl to 1 Mo (×4); N to 5 Mo", "bonds_to_the_slab_Å": {"Mo1–Mo(s)": [2.67, 2.86, 3.27, 3.43], "Cl4–Mo(s)": [2.51], "Cl5–Mo(s)": [2.47], "Cl6–Mo(s)": [2.51], "Cl7–Mo(s)": [2.44], "N8–Mo(s)": [2.11, 2.12, 2.15, 2.24, 2.29]}, "own_bonds_Å": {"Mo1–Cl2": 2.73, "Cl2–H3": 1.3, "Mo1–Cl4": 2.52, "Mo1–Cl5": 2.44, "Mo1–Cl6": 2.52, "Mo1–Cl7": 2.45, "Mo1–N8": 2.01}, "bader_charge_e": -2.32, "bader_charges_e": {"Mo1": 1.32, "Cl2": -0.25, "H3": 0.31, "Cl4": -0.58, "Cl5": -0.59, "Cl6": -0.57, "Cl7": -0.57, "N8": -1.38}, "work_function_eV": {"clean": 4.15, "with_it": 3.96}, "d_band_centre_of_the_bonded_atoms_when_clean_eV": -0.33, "largest_move_of_a_slab_atom_Å": 0.26, "wavenumbers_cm-1": "45 54 77 90 93 99 119 138 140 158 191 195 212 219 223 236 253 287 297 365 412 424 630 2764", "poses_and_their_eV_above_it_on_the_structures_mesh": [["Mo to 4 Mo; Cl to 1 Mo (×4); N to 5 Mo", 0.0], ["Mo to 1 Mo; Cl to 1 Mo (×4); N to 4 Mo", 0.52]], "structure_Å": "Mo1 0.00 0.00 1.90; Cl2 0.06 -0.05 4.63; H3 -1.02 0.66 4.81; Cl4 1.62 -1.89 2.25; Cl5 -1.76 1.65 2.30; Cl6 -1.66 -1.87 2.25; Cl7 1.75 1.69 2.18; N8 -0.19 -0.41 -0.05; Mo(s) 1.42 0.98 -0.13; Mo(s) -1.65 -2.10 -0.25; Mo(s) -1.75 1.06 -0.10; Mo(s) 1.42 -2.03 -0.24; Mo(s) -0.09 -0.70 -2.14"}, "run_times": ["a search for a fragment's poses with the learned potential PET-MAD (116 atoms): 1,970 s on 16 vCPUs (Intel Xeon).", "relaxations with a learned potential, and not DFT (116 atoms): 35 s on one shared H100.", "rev-vdW-DF2 relaxation of a slab, 3 runs (108 to 116 atoms): 56 to 516 s each on 16 vCPUs (AMD EPYC, Intel Xeon).", "rev-vdW-DF2 single point on a slab, with a search for lower electronic states, 3 runs (108 to 116 atoms): 31 to 1,487 s each on 16 vCPUs (AMD EPYC, Intel Xeon).", "r²SCAN+rVV10 single point on a slab, with a search for lower electronic states, 2 runs (108 to 116 atoms): 227 to 311 s each on 16 vCPUs (AMD EPYC, Intel Xeon).", "optB88-vdW single point on a slab, with a search for lower electronic states, 2 runs (108 to 116 atoms): 81 to 95 s each on 16 vCPUs (AMD EPYC, Intel Xeon).", "RPBE single point on a slab, with a search for lower electronic states, 2 runs (108 to 116 atoms): 68 to 122 s each on 16 vCPUs (AMD EPYC, Intel Xeon).", "rev-vdW-DF2 force constants of an adsorbate by finite differences in the DFT code, 2 runs (116 atoms): 1,100 to 1,508 s each on 16 vCPUs (Intel Xeon)."]}